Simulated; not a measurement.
{"series": "Cr on Ge's site in different crystals, at a charge of −1, as a scatterer of heat", "what_changes": "the host, in order of its own conductivity", "about": "These values are gathered from the members' own records, and the series may have further members that aren't given here. A pair of members is compared in the methods that have both. The methods disagree on it if two put it in opposite orders, each by more than any stated margin, and it's otherwise too close to tell if one is within that margin. Signs are counted likewise. A percentage is null where the mean size is within the margin. Agreement between methods doesn't show that they're right.", "quantities": [{"quantity": "the thermal resistivity that 1e20 defects per cm³ add at 300 K, in m K/kW", "methods_and_checks": ["Each value is from VASP's force constants in that method, our T-matrix for one defect, and phono3py's Boltzmann equation, with our own sum over the three lowest branches. HSE06 and PBEsol take part of their force constants from r²SCAN, so the three aren't independent. Scattering by free carriers is left out, and for dopants that give them the measured added resistivity is typically four times r²SCAN's. For other impurities r²SCAN's is typically off by a factor of 1.6, either way. Both missed our pass mark of 1.5. Defects nearly always lower the conductivity, so the tally of signs says little here."], "members": [{"member": "Ge", "r²SCAN": 29.4, "PBEsol": 33.3}, {"member": "ordered SiGe", "note": "It's rough in r²SCAN and PBEsol, for a reason that its own record gives.", "r²SCAN": 28.2, "PBEsol": 29.6}], "agreement": {"PBEsol against r²SCAN": {"on_each_member's_sign": {"agree": 2, "disagree": 0}, "on_each_pair's_order": {"agree": 1, "disagree": 0}, "mean_difference": 2.65, "mean_absolute_difference_as_percent_of_the_mean_size": 9.2, "mean_absolute_difference_in_changes_between_members_as_percent_of_their_mean_size": 208.3}}}, {"quantity": "the fall in the conductivity, as a mean over directions, at 300 K with 1e20 defects per cm³, in per cent", "methods_and_checks": ["Each value is from VASP's force constants in that method, our T-matrix for one defect, and phono3py's Boltzmann equation, with our own sum over the three lowest branches. HSE06 and PBEsol take part of their force constants from r²SCAN, so the three aren't independent. Scattering by free carriers is left out, and for dopants that give them the measured added resistivity is typically four times r²SCAN's. For other impurities r²SCAN's is typically off by a factor of 1.6, either way. Both missed our pass mark of 1.5. Defects nearly always lower the conductivity, so the tally of signs says little here."], "members": [{"member": "Ge", "r²SCAN": 63.0, "PBEsol": 61.7}, {"member": "ordered SiGe", "note": "It's rough in r²SCAN and PBEsol, for a reason that its own record gives.", "r²SCAN": 78.3, "PBEsol": 76.0}], "agreement": {"margin": 1.0, "PBEsol against r²SCAN": {"on_each_member's_sign": {"agree": 2, "disagree": 0}, "on_each_pair's_order": {"agree": 1, "disagree": 0}, "mean_difference": -1.8, "mean_absolute_difference_as_percent_of_the_mean_size": 2.5, "mean_absolute_difference_in_changes_between_members_as_percent_of_their_mean_size": 6.5}}}, {"quantity": "the guest's mean stiffness against being moved alone, as a change in per cent from that of the atom that it replaces", "methods_and_checks": ["Each value is from VASP's force constants in that method, our T-matrix for one defect, and phono3py's Boltzmann equation, with our own sum over the three lowest branches. HSE06 and PBEsol take part of their force constants from r²SCAN, so the three aren't independent. Scattering by free carriers is left out, and for dopants that give them the measured added resistivity is typically four times r²SCAN's. For other impurities r²SCAN's is typically off by a factor of 1.6, either way. Both missed our pass mark of 1.5."], "members": [{"member": "Ge", "r²SCAN": -11.0, "PBEsol": -3.0}, {"member": "ordered SiGe", "note": "It's rough in r²SCAN and PBEsol, for a reason that its own record gives.", "r²SCAN": -14.0, "PBEsol": -6.0}], "agreement": {"margin": 2.0, "PBEsol against r²SCAN": {"on_each_member's_sign": {"agree": 2, "disagree": 0}, "on_each_pair's_order": {"agree": 1, "disagree": 0}, "mean_difference": 8.0, "mean_absolute_difference_as_percent_of_the_mean_size": 64.0, "mean_absolute_difference_in_changes_between_members_as_percent_of_their_mean_size": 0.0}}}]}